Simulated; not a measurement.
{"formula": "Ni3RhS6", "space_group": "R3", "property": "plasma frequency and Fermi velocity", "method": {"name": "r²SCAN", "program": "The DFT code and BoltzTraP2 26.3.1", "known_error": "In our tests on 28 metals, its plasma frequencies missed the measured ones by 13% in the median and were mostly too high, most of all in the magnets Fe and FeSn, at 1.7 and 2.6 times the measured."}, "notes": ["BoltzTraP2 interpolated the bands from 1784 irreducible k-points. The sums over the Fermi surface are at 300 K, without spin–orbit coupling. The plasma frequency is Drude's, unscreened. All electrons are taken to have one mean free path λ, which isn't calculated. Correlations that make electrons heavier are left out.", "These are the figures of the magnetic order that is given, and can change much with that order.", "The remaining notes are on the crystal's structure and ground state.", "Without a U, r²SCAN can turn an insulating sulfide or selenide with moments into a metal, as r²SCAN did GaV₄S₈ in our tests, though most such metals had no gap in HSE06 either.", "r²SCAN can give a metal moments that are too large, or that the real one lacks, and can choose the wrong order."], "caution": "Some of these results are doubtful; see the notes after them.", "structure": {"cell": {"a": 5.859, "c": 15.548}, "sites": [["Ni", "3a", 0, 0, 0], ["Ni", "3a", 0, 0, 0.198], ["Ni", "3a", 0, 0, 0.5], ["Rh", "3a", 0, 0, 0.6977], ["S", "9b", 0.0043, 0.6962, 0.5972], ["S", "9b", 0.0062, 0.3049, 0.0992]], "relaxed_in": "r²SCAN", "starting_structure": "a calculated one from the Alexandria database"}, "values": {"plasma_frequency_eV": 1.41, "rms_fermi_velocity_1e5_m_per_s": 2.31, "resistivity_times_mean_free_path_1e-16_ohm_m2": 64.5, "lowest_plasma_frequency_eV": 1.35, "highest_plasma_frequency_eV": 1.51, "resistivity_times_mean_free_path_along_best_axis_1e-16_ohm_m2": 59.9, "resistivity_times_mean_free_path_along_worst_axis_1e-16_ohm_m2": 67.0, "spin_polarisation_of_current_percent": 96}, "ground_state": {"method": "r²SCAN", "program": "dft", "energy_above_hull_meV_per_atom": 76, "magnetic_order": "ferromagnetic", "kind_of_order_is_decided_in_this_method": false}, "notes_on_the_results": {"notes": ["The plasma frequency is 1.35 eV in the ab plane and 1.51 along c, with a root mean square of 1.41.", "The resistivity times λ is 67.0 × 10⁻¹⁶ Ω m² in the ab plane and 59.9 along c, with a harmonic mean of 64.5.", "The mean plasma frequency is 1.39 eV for the majority spin and 0.21 eV for the minority spin, which add in squares. In these sums the two spins have 0.19 and 0.03 states per eV and atom, with root-mean-square velocities of 2.43 and 1.00 × 10⁵ m/s. With one relaxation time, the current's spin polarisation is 96%, in favour of the majority spin.", "In this method it has few carriers, whose number rests on a slight overlap of the bands, so these figures are only rough.", "The remaining notes are on the crystal's structure and ground state.", "The magnetic order is undecided, since the lowest states are too close to rank with confidence.", "The Ni ions lie on a symmetry axis and, by a rough count from the net moment, may have their d level partly filled. Uniform strains that split it led to no clearly lower state, but no run started from a Jahn–Teller distortion that alternates from ion to ion. So r²SCAN could have missed a gap that needs such a distortion, or an order of the orbitals or charges."]}, "run_times": {"this_property": ["r²SCAN single point with band energies, 9 runs (10 atoms, 784 k-points, spin-polarised): from 28 s (bands at 78 k-points) to 1.9 min (bands at 595 k-points) on 16 vCPUs, summing to 11 min.", "BoltzTraP2, band interpolation and Boltzmann transport, 4 runs (10 atoms, 9 bands): from 5 s (226 irreducible k-points) to 39 s (1,784 irreducible k-points) on 4 vCPUs (Intel Xeon), summing to 58 s.", "Together these used 3.0 vCPU-hours."]}}